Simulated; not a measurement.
{"formula": "Ag3Au2In2", "space_group": "C2/m", "property": "Bader charges", "method": {"name": "r²SCAN, with Bader's analysis of the density", "program": "our DFT code", "known_error": "In our tests on over 100 crystals, our DFT code's and VASP's mean charges of an element differed by 0.01 e in the median, and by about 0.3 e at most, in perchlorates, where our DFT code's match a calculation with all the electrons."}, "notes": ["A Bader charge is not an oxidation state: in a salt it's usually smaller, and in an alloy it also counts how the atoms share the space.", "Our own script averages the atoms' charges, and gives any maximum of the density on a bond between two like atoms of a non-metal or metalloid to those atoms.", "Electrons between the atoms, as in an electride, count as an atom's unless the density has a maximum there.", "The values leave out spin–orbit coupling."], "structure": {"cell": {"a": 9.595, "b": 4.024, "c": 6.859, "beta": 96.82}, "sites": [["Ag", "2a", 0, 0, 0], ["Ag", "4i", 0.2907, 0, 0.8703], ["Au", "4i", 0.4164, 0, 0.2854], ["In", "4i", 0.1337, 0, 0.4057]], "relaxed_in": "r²SCAN", "starting_structure": "a calculated one from the Alexandria database"}, "values": {"mean_charges_e": {"Ag": 0.04, "Au": -0.61, "In": 0.55}, "mean_basin_volumes_Å3": {"Ag": 17.3, "Au": 21.8, "In": 17.9}}, "ground_state": {"method": "r²SCAN", "program": "our DFT code", "energy_above_hull_meV_per_atom": 72, "magnetic_order": "none"}, "run_times": {"this_property": ["Our DFT code, r²SCAN single point with Bader charges (7 atoms, 768 k-points): 9 s on 16 vCPUs (AMD EPYC)."]}}